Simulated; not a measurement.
{"property": "how strain changes a hop's barrier", "host": "orthorhombic Si2N2O", "formula": "Si2N2O", "defect": "an interstitial Mo", "symbol": "Mo_i", "method": "Plane-wave PAW DFT, in a supercell of 160 sites with one k-point away from Γ, Gaussian smearing of 0.01 eV and no symmetry, at 0 K and without vibrations, dispersion or spin–orbit coupling. The starts are the lowest form and the highest saddle of the lowest path for long-range travel that a search with elastic bands had found in r²SCAN, without strain and with an older build. r²SCAN relaxed the atoms to 0.005 eV/Å without strain, and to 0.01 at each strain of the series. The saddle, to twice those forces, came from a minimum-mode search that tested its curvature and order once but not its ends, and was mostly followed by relaxations across that mode and our own Newton steps along it. HSE06 and PBEsol each moved the atoms again, without strain. Each method has its own lattice and elastic constants, and its cutoff's middle is 570 eV in r²SCAN, 510 eV in HSE06 and 510 eV in PBEsol. Each relaxed cell was searched for lower electronic states, with an open shell's net spin held. A strained one starts from the unstrained structure and magnetic order, so another form may come lower under strain. Dipoles come from the stress less the perfect supercell's, averaged over the defect's own symmetry. Charged formation energies have Kumagai and Oba's correction, with r²SCAN's static permittivity and its slope in the strain. Their dipoles take the band edge's own slope, in place of the program's estimated offset. A barrier is a plain difference of energies.", "known_error": "This kind missed its check against measurements. The main methods missed five measured migration volumes, all small, by 93% of their mean size on average. Only one was in a host with a gap, germanium, where r²SCAN has the right sign but over twice the size. No saddle's anisotropy was checked. A migration volume can depend on the supercell's size, mostly in oxides and Ge. In r²SCAN a larger supercell changed 13 of 77 migration volumes by over 10% and 0.5 Å³, with a median of 19% among those. Ten of them were among the 32 in oxides, and two among the five in Ge.", "definitions": "Strain and stress are positive in tension. The conventional cell's a lies along x and its b in the plane of x and y, and tensors are listed as xx, yy, zz, yz, xz and xy. The elastic dipole is minus the formation energy's slope in the strain, with the atoms' chemical potentials fixed. The relaxation volume is that energy's slope in the pressure, where 1 Å³ is 6.24 meV/GPa. It's the crystal's change of volume at a fixed number of sites. An atom's listed neighbours are only its nearest, and may leave out bonds that are over about a tenth longer. A charged defect's values depend on where its electrons go, and have the Fermi level tied to the valence band's top unless they name the conduction band. Where a strain splits either edge, dipoles and slopes take its mean. The barrier is the saddle's energy over the lowest form's, which needn't lie beside it, and leaves out the defect's formation. The migration dipole is the saddle's less the mean over the lowest form's orientations, and a positive migration volume means that pressure raises the barrier. Under biaxial strain the crystal is a film on the named plane with a free face, and under uniaxial stress a bar along the named direction with free sides, both by linear elasticity.", "notes": ["Another saddle on the path lay within 0.15 eV of this one, and could become the highest under strain.", "Another form lay within 0.15 eV of the lowest, and could fall below it under strain.", "This charge needn't be the stable one at a given Fermi level.", "Without strain, one such path runs only along one line, or any equivalent one, and the search found none as low that spreads further.", "All the methods share a supercell and k-point that needn't have the host's symmetry. Where an unpaired electron has nearly equal orbitals to choose from, that can pick one or turn the dipole.", "At some strains the program doubted the state or energy of the saddle (changed_orbitals)."], "host_crystal": {"space_group": "Cmc2_1", "a_b_c_Å": {"r²SCAN": [8.885, 5.501, 4.856], "HSE06": [8.887, 5.506, 4.857], "PBEsol": [8.92, 5.517, 4.864]}, "volume_per_atom_Å3": {"r²SCAN": 11.87, "HSE06": 11.88, "PBEsol": 11.97}, "bulk_modulus_GPa": {"r²SCAN": 134, "HSE06": 143, "PBEsol": 123}, "elastic_constants_in_r²SCAN_GPa": {"C11": 322, "C12": 78, "C13": 51, "C22": 245, "C23": 31, "C33": 338, "C44": 144, "C55": 64, "C66": 79}, "band_gap_eV": {"r²SCAN": 5.63, "HSE06": 6.59, "PBEsol": 4.95}, "gap_under_pressure_meV_per_GPa": {"r²SCAN": 66.4, "HSE06": 57.8, "PBEsol": 64.8}}, "lowest_form": {"charge": 2, "net_spin_μB": 4, "structure_in_r²SCAN": {"point_group_within_0.04_Å": "1", "in_words": "One Mo lies between the sites, with 1 O at 2.19 Å, 2 N at 2.25 to 2.31 Å, 1 N at 2.48 Å, 1 O at 2.57 Å and 3 Si at 2.75 to 2.89 Å. The largest moments, in μB, are 3.29 on Mo.", "nearest_atoms_Å": ["Mo 0.00 0.00 0.00", "O -0.30 2.16 0.24", "N 1.62 -1.54 -0.30", "N 2.01 1.10 -0.30", "N -2.00 -1.45 -0.27", "O -0.22 -1.14 -2.29", "Si 2.68 -0.34 0.49", "Si 1.37 -1.47 -2.06", "Si 1.32 2.52 0.49"]}, "Bader_charges_and_volumes_in_r²SCAN": "Mo +1.33 e and 17.5 Å³; the perfect host's N -2.41 e and 17.5 Å³; the perfect host's O -1.70 e and 17.9 Å³; the perfect host's Si +3.26 e and 3.0 Å³", "elastic_dipole_eV": {"r²SCAN": [-6.9, 1.4, -1.3, 2.9, 1.0, -2.2], "HSE06": [-6.9, 1.5, -1.4, 2.9, 1.0, -2.3], "PBEsol": [-9.0, -1.3, -2.6, 2.6, 1.1, -2.2]}, "relaxation_volume_Å3": {"r²SCAN": -2.0, "HSE06": -1.8, "PBEsol": -4.9}, "relaxation_volume_with_the_Fermi_level_at_the_conduction_band_Å3": {"r²SCAN": 19.3, "HSE06": 16.8, "PBEsol": 15.9}}, "saddle": {"charge": 2, "net_spin_μB": 4, "structure_in_r²SCAN": {"point_group_within_0.04_Å": "1", "in_words": "One Mo lies between the sites, with 1 O at 2.16 Å, 1 O at 2.33 Å, 1 N at 2.35 Å and 1 N at 2.54 Å. The largest moments, in μB, are 3.29 on Mo.", "nearest_atoms_Å": ["Mo 0.00 0.00 0.00", "O 0.06 -0.93 1.95", "O 0.01 2.28 -0.48", "N 1.80 -1.23 -0.87", "N -1.94 -1.33 -0.96"]}, "Bader_charges_and_volumes_in_r²SCAN": "Mo +1.36 e and 16.7 Å³", "elastic_dipole_eV": {"r²SCAN": [-5.8, 0.9, -2.9, -1.5, 2.2, 1.3], "HSE06": [-5.8, 1.2, -2.8, -1.2, 2.4, 1.3], "PBEsol": [-8.7, -1.4, -3.4, -1.6, 2.7, 1.9]}, "relaxation_volume_Å3": {"r²SCAN": -2.5, "HSE06": -2.2, "PBEsol": -5.2}, "relaxation_volume_with_the_Fermi_level_at_the_conduction_band_Å3": {"r²SCAN": 18.8, "HSE06": 16.4, "PBEsol": 15.6}}, "hop": {"largest_moves_between_its_ends": "Mo by (0.0, -0.9, -1.4) Å", "barrier_eV": {"r²SCAN": 0.47, "HSE06": 0.47, "PBEsol": 0.46}, "migration_dipole_eV": {"r²SCAN": [1.1, -0.5, -1.6, -1.5, 2.2, 1.3], "HSE06": [1.1, -0.3, -1.4, -1.2, 2.4, 1.3], "PBEsol": [0.3, -0.1, -0.8, -1.6, 2.7, 1.9]}, "migration_volume_Å3": {"r²SCAN": -0.5, "HSE06": -0.4, "PBEsol": -0.3}, "slopes_of_the_barrier": {"meV_per_%_of_biaxial_strain": {"(0 0 1)": {"r²SCAN": -10, "HSE06": -11, "PBEsol": -4}}, "meV_per_%_of_strain_under_uniaxial_stress": {"[1 0 0]": {"r²SCAN": -14, "HSE06": -14, "PBEsol": -4}}}, "classical_rates_with_an_assumed_prefactor_of_1e13_per_s": {"at_400_°C": {"log10_of_hops_per_s": {"r²SCAN": 9.5, "HSE06": 9.5, "PBEsol": 9.5}, "factor_at_1_GPa_of_pressure": {"r²SCAN": 1.1, "HSE06": 1.0, "PBEsol": 1.0}, "range_of_the_methods_in_decades": 0.1}}}, "agreement_of_the_methods": "Each of the defect's volumes and slopes has 3 methods. Of the 6 that aren't close to zero, they agree on every sign, and their range is a median 61% of the largest size.", "series_in_r²SCAN": {"hydrostatic_pressure": {"volume_change_%": [-1.5, 0.0, 1.5], "pressure_GPa": [1.95, 0.0, -2.08], "lowest_form": {"mean_distance_from_Mo_to_its_1_nearest_O_Å": [2.174, 2.189, 2.205]}, "saddle": {"mean_distance_from_Mo_to_its_2_nearest_O_Å": [2.216, 2.248, 2.278]}, "barrier_eV": [0.467, 0.474, 0.48]}, "biaxial_strain_on_(0 0 1)": {"strain_%": [-2.0, -1.0, 0.0, 1.0, 2.0], "stress_GPa": [-6.44, -3.37, 0.0, 3.68, 7.53], "volume_change_per_unit_strain": 1.76, "lowest_form": {"mean_distance_from_Mo_to_its_1_nearest_O_Å": [2.146, 2.169, 2.189, 2.206, 2.218]}, "saddle": {"mean_distance_from_Mo_to_its_2_nearest_O_Å": [2.156, 2.232, 2.248, 2.265, 2.279]}, "barrier_eV": [0.483, 0.479, 0.474, 0.461, 0.443]}, "uniaxial_stress_along_[1 0 0]": {"strain_%": [-1.0, 0.0, 1.0], "stress_GPa": [-2.91, 0.0, 2.94], "volume_change_per_unit_strain": 0.57, "lowest_form": {"mean_distance_from_Mo_to_its_1_nearest_O_Å": [2.19, 2.189, 2.188]}, "saddle": {"mean_distance_from_Mo_to_its_2_nearest_O_Å": [2.261, 2.248, 2.235]}, "barrier_eV": [0.488, 0.474, 0.459]}}, "run_times": ["r²SCAN relaxation and search for lower states of the perfect supercell, in the DFT code (160 atoms): 101 s on 8 vCPUs (AMD EPYC).", "r²SCAN relaxation and search for lower states, in the DFT code (161 atoms): 434 s on 8 vCPUs (Intel Xeon).", "r²SCAN relaxations and searches for lower states under strain of the perfect supercell, in the DFT code, 3 runs (160 atoms): 156 to 574 s each on 8 vCPUs (AMD EPYC).", "r²SCAN relaxations and searches for lower states under strain, in the DFT code (161 atoms): 1,916 s on 8 vCPUs (AMD EPYC 9755).", "r²SCAN saddle search and search for lower states, in the DFT code (161 atoms): 2,675 s on 8 vCPUs (Intel Xeon).", "r²SCAN saddle searches and searches for lower states under strain, in the DFT code (161 atoms): 5,221 s on 8 vCPUs (Intel Xeon).", "HSE06 relaxation and search for lower states of the perfect supercell, in the DFT code (160 atoms): 24 s on one H200.", "HSE06 relaxation and search for lower states, in the DFT code (161 atoms): 27 s on one H100.", "HSE06 saddle search and search for lower states, in the DFT code (161 atoms): 49 s on one H100.", "PBEsol relaxation and search for lower states of the perfect supercell, in the DFT code (160 atoms): 53 s on 8 vCPUs (AMD EPYC).", "PBEsol relaxation and search for lower states, in the DFT code (161 atoms): 167 s on 8 vCPUs (AMD EPYC 9755).", "PBEsol saddle search and search for lower states, in the DFT code (161 atoms): 2,188 s on 8 vCPUs (AMD EPYC 9755)."]}